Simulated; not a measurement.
{"formula": "Ge3Te2Se", "space_group": "P3m1", "property": "Bader charges", "method": {"name": "r²SCAN+rVV10, with Bader's analysis of the density", "program": "our DFT code", "known_error": "In our tests on over 100 crystals, our DFT code's and VASP's mean charges of an element differed by 0.01 e in the median, and by about 0.3 e at most, in perchlorates, where our DFT code's match a calculation with all the electrons."}, "notes": ["Sites are numbered by element in the order of the structure's list, and are given only where an element's atoms differ by 0.05 e or more.", "A Bader charge is not an oxidation state: in a salt it's usually smaller, and in an alloy it also counts how the atoms share the space.", "Our own script averages the atoms' charges, and gives any maximum of the density on a bond between two like atoms of a non-metal or metalloid to those atoms.", "The values leave out spin–orbit coupling.", "The remaining notes are on the crystal's structure and ground state.", "Without spin–orbit coupling, a narrow gap in r²SCAN+rVV10 of a compound of Sb, Te, Hg or Tl can be too wide as well as too narrow.", "With spin–orbit coupling a gap in r²SCAN+rVV10 is usually too narrow, so it needn't be nearer the real one than the gap without."], "caution": "The crystal's structure or ground state is in some doubt; see the notes after the results.", "structure": {"cell": {"a": 4.093, "c": 10.597}, "sites": [["Ge", "1a", 0, 0, 0], ["Ge", "1b", "1/3", "2/3", 0.309], ["Ge", "1c", "2/3", "1/3", 0.6559], ["Te", "1a", 0, 0, 0.4506], ["Te", "1b", "1/3", "2/3", 0.797], ["Se", "1c", "2/3", "1/3", 0.1179]], "relaxed_in": "r²SCAN+rVV10", "starting_structure": "a calculated one from the Open Quantum Materials Database"}, "values": {"mean_charges_e": {"Ge": 0.49, "Te": -0.4, "Se": -0.67}, "charges_of_unlike_sites_e": {"Ge1": 0.6, "Ge2": 0.47, "Ge3": 0.39}, "mean_basin_volumes_Å3": {"Ge": 20.2, "Te": 32.6, "Se": 27.8}}, "ground_state": {"method": "r²SCAN+rVV10", "program": "our DFT code", "energy_above_hull_meV_per_atom": 44, "magnetic_order": "none"}, "notes_on_the_results": {"notes": ["The remaining notes are on the crystal's structure and ground state.", "Learned potentials relaxed some other structures of this formula and put them higher, and DFT didn't calculate them, so one may still be lower."]}, "run_times": {"this_property": ["Our DFT code, r²SCAN+rVV10 single point with Bader charges (6 atoms, 243 k-points): 34 s on 4 vCPUs (Intel Xeon)."]}}